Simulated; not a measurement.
{"formula": "La2Pt3CuSb4", "space_group": "P-4m2", "property": "vacancy", "of": {"defect": "Sb vacancy", "charge": 0}, "method": {"name": "r²SCAN supercell, relaxed in a fixed cell", "program": "dft", "known_error": "In 25 pure metals the vacancy's energy was 0.3 eV from the measured one on average and up to 1.1 eV off; no alloy or metallic compound was checked, and of magnetic compounds only two oxides, whose O vacancies were 0.3 and 0.9 eV too high."}, "notes": ["An element's sites are numbered in the order in which the structure lists them.", "The values leave out spin–orbit coupling."], "values": {"formation_energy_with_its_atom_put_in_its_element_eV": null, "element_as": null, "change_of_net_moment_muB": null}, "structure": {"cell": {"a": 4.673, "c": 10.437}, "sites": [["La", "2g", 0, 0.5, 0.2377], ["Pt", "1a", 0, 0, 0], ["Pt", "2g", 0, 0.5, 0.6242], ["Cu", "1b", 0.5, 0.5, 0], ["Sb", "1c", 0.5, 0.5, 0.5], ["Sb", "1d", 0, 0, 0.5], ["Sb", "2g", 0, 0.5, 0.8752]], "relaxed_in": "r²SCAN", "starting_structure": "a calculated one from the Alexandria database"}, "ground_state": {"method": "r²SCAN", "program": "dft", "energy_above_hull_meV_per_atom": 66, "magnetic_order": "none"}, "notes_on_the_results": {"notes": ["Its energy isn't settled. The crystal itself has a lower form, into which the defect lets it relax. With the atom put back, the supercell of 50 atoms relaxes to 15 meV per atom under the crystal, or 0.74 eV in all. There Cu has moved furthest, by 0.38 Å, and to within 0.1 Å the space group is Pm. In a supercell of 50 atoms that repeats every 10.4 Å, the calculation gave 0.87 eV for the vacancy on Sb1, against rhombohedral Sb (space group R-3m). The vacancy is set against the supercell relaxed without it, which lies 0.74 eV under the undistorted crystal. A lone vacancy's energy in this crystal may be very different, so nothing here counts as a value. A learned potential (PET-OMat) finds the crystal itself ready to distort, as DFT does, so DFT started from the undistorted crystal. Other minima weren't looked for, and one may be lower."]}, "run_times": {"this_property": ["The learned potential PET-OMat, relaxations of a supercell with a vacancy (49 atoms, 3 defect positions): 66 s on 16 vCPUs (AMD EPYC).", "r²SCAN relaxation in a fixed cell, 4 runs (18 k-points): from 91 s (50 atoms, 5 steps) to 5.7 min (49 atoms, 16 steps) on 16 vCPUs, summing to 11 min.", "r²SCAN single point, 9 runs: from 69 s (49 atoms, 18 k-points, spin-polarised) to 4.8 min (49 atoms, 144 k-points) on 16 vCPUs, summing to 23 min.", "r²SCAN single point, 2 runs (10 atoms): 58 s (90 k-points) and 5.6 min (720 k-points) on 4 vCPUs (Intel Xeon).", "Together these used 9.8 vCPU-hours.", "Its runs, timed or not, include those on the perfect crystal, but not any shared ones behind its element's energy."]}}